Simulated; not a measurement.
{"material": "amorphous SiO₂/largely crystalline HfO₂ with an oxide layer of 50% Ca and 50% La", "family": "dipole layers between amorphous silica and largely crystalline hafnia", "design": {"dopant": "Ca", "codopant": "La", "share": 50}, "added_cations_1e14_per_cm2": {"Ca": 3.63, "La": 3.63}, "method": "Learned potentials made this structure. NEP89 quenched the two films, and PET-MAD relaxed them, and then, with every mass set to 25 u, melted the middle of the stack at 5000 K, held it at 3200 K for 4.5 ps, cooled it to 1400 K in 9 ps and then to 100 K, and relaxed it. r²SCAN at 500 eV (PAW, Γ point, dipole correction) then relaxed it for up to 12 steps, towards 0.12 eV/Å. Atoms tagged 0 stayed where the potentials put them, and those tagged 2 moved as one body. The undoped stacks' and crystalline oxides' values were calculated beforehand in the DFT code, with the same PAW files. A threshold shift is the vacuum step of a blank, which is the same stack with a layer of HfO₂, less this stack's.", "check_against_measurements": "This method missed its check: for six elements, differences between mean shifts were 0.32 V off, where 0.25 was allowed and predicting no change gives 0.44. That supports a large change's direction, and not its size. The other quantities are unchecked. No measured shift was compared for Ca.", "limits": "There is no silicon channel, gate metal or fixed charge, and the layer was put at the interface by hand. The potentials have no explicit long-range electrostatics. PET-MAD's energies favour large dipoles more than r²SCAN's do, so it probably exaggerates differences between layers. The slab's free faces can set its gap. The melt's height is fixed by an assumed volume for each oxide, which the added thickness mostly repeats.", "note": "This is one small glass. Its step scatters from glass to glass by 0.6 to 1.2 V, depending on the layer, so only the mean of many is a prediction. A state's shares are as the DFT code divides it among the atoms, and another division would give other shares.", "zero_of_the_shifts": "The blank only adds HfO₂ to HfO₂, which should shift nothing, yet its vacuum step lies 0.26 ± 0.05 V from that of the stack with no layer, for an unknown cause. So the zero of these shifts is unsure by about that much, and those from the blank were mostly more negative than the measured ones.", "threshold_shift_of_all_cells_V": {"mean": -0.722, "standard_error": 0.076, "cells": 127, "mean_from_the_stack_with_no_layer": -0.454}, "r2SCAN": {"vacuum_step_hafnia_less_silica_eV": -0.817, "slab_gap_eV": 4.092, "highest_filled_state_shares": {"O": 0.96, "Si": 0.0, "Hf": 0.04, "La": 0.0, "Ca": 0.0}, "lowest_empty_state_shares": {"O": 0.48, "Si": 0.2, "Hf": 0.01, "La": 0.29, "Ca": 0.02}, "threshold_shift_V": -0.776, "largest_force_left_eV_per_angstrom": 0.108, "dopants": {"Ca": {"effective_coordination_number": 4.75, "oxygen_bond_angstrom": 2.349, "share_of_its_oxygens_on_Si": 0.53, "share_of_its_oxygens_on_Hf": 0.58}, "La": {"effective_coordination_number": 5.0, "oxygen_bond_angstrom": 2.394, "share_of_its_oxygens_on_Si": 0.39, "share_of_its_oxygens_on_Hf": 0.61}}, "Si_O_Si_bridges": 41, "oxygens_on_one_Si": 14, "O_O_bonds": 0}, "structure_from_the_learned_potentials": {"cell_angstrom": [10.5, 10.5, 29.0], "elements": "O O O Si O O Si O O Si Si Si O O Si Si O Si O Si O Si Si Si O O Si O Si O O O Si Si O O Si O O Si O O Si O O O O O O O O O O Si O Si Si O O Si O O O O O O O O Si O O O O O O O Hf Hf Hf Hf Hf Hf O Hf O Hf O O O O Hf O Hf O O O Hf O O Hf O O O O O O Hf Hf O O O O Hf Hf O O O O O O O O O O Hf O O O O O Hf Hf Hf Hf O Hf O Hf O O O O O Hf La Ca O O O O Ca Ca O O Ca O La O La O O La", "tags": "100100001000001110111101111100100010100001000010111100110001100001110101211222212111111212221122221122111111212121212111212221212211222212121221111111111111111111", "positions_angstrom": [[8.279, 0.202, 13.194], [1.394, 6.51, 7.441], [8.62, 4.161, 5.184], [0.738, 7.314, 11.162], [8.257, 10.079, 8.723], [5.277, 7.773, 5.655], [3.845, 8.242, 6.223], [9.301, 0.424, 6.622], [5.586, 8.726, 9.748], [4.896, 7.31, 8.934], [1.675, 0.043, 8.809], [8.517, 4.153, 8.312], [9.757, 8.275, 7.355], [2.667, 0.768, 7.772], [7.086, 9.524, 9.889], [6.187, 3.823, 12.766], [5.112, 4.127, 11.566], [6.628, 7.547, 6.509], [4.475, 6.204, 9.963], [9.323, 1.404, 12.701], [4.026, 2.29, 9.91], [7.609, 9.256, 12.824], [4.367, 3.67, 6.226], [5.595, 9.216, 14.948], [7.763, 8.754, 11.21], [8.814, 1.692, 11.131], [7.235, 1.846, 10.818], [0.592, 8.752, 11.893], [2.022, 5.938, 6.058], [6.277, 7.185, 8.076], [6.518, 0.36, 10.63], [3.202, 4.806, 6.092], [3.911, 0.792, 6.762], [8.727, 9.536, 7.273], [6.567, 2.563, 9.522], [3.847, 7.892, 7.827], [0.96, 9.771, 13.134], [3.892, 2.138, 5.804], [4.679, 3.568, 7.816], [0.535, 7.675, 8.162], [0.061, 2.708, 6.352], [6.635, 2.327, 12.245], [7.195, 4.681, 5.854], [7.486, 8.92, 6.442], [1.434, 8.998, 8.405], [0.747, 5.16, 5.342], [6.002, 9.381, 13.303], [3.81, 9.864, 5.981], [0.011, 7.275, 9.674], [2.162, 1.889, 16.12], [6.982, 9.196, 15.857], [3.421, 2.083, 12.263], [7.202, 4.192, 7.392], [10.064, 4.243, 6.003], [5.476, 3.601, 14.205], [3.459, 6.024, 11.287], [5.148, 2.332, 8.744], [7.341, 6.294, 5.793], [0.371, 0.977, 8.608], [3.784, 3.241, 11.22], [2.272, 0.042, 10.276], [2.702, 7.331, 5.469], [9.688, 4.899, 7.455], [8.979, 2.593, 8.428], [5.714, 4.137, 5.376], [2.723, 4.5, 11.146], [4.07, 6.401, 12.679], [8.319, 4.826, 9.732], [9.943, 1.676, 7.477], [2.329, 7.126, 10.87], [5.21, 1.019, 7.758], [0.291, 0.721, 12.711], [10.0, 0.794, 23.816], [3.108, 9.657, 19.983], [6.912, 2.788, 16.824], [1.25, 3.187, 21.8], [3.003, 4.604, 22.282], [1.25, 1.942, 23.388], [8.256, 7.186, 23.391], [10.14, 6.049, 17.57], [6.502, 4.606, 22.281], [8.285, 3.505, 19.451], [2.926, 4.351, 20.063], [8.261, 8.419, 19.718], [3.596, 4.52, 16.971], [1.763, 3.789, 16.213], [0.022, 4.739, 15.701], [8.262, 8.436, 21.809], [7.358, 4.888, 12.977], [1.252, 5.715, 22.001], [10.003, 9.851, 22.294], [1.254, 8.436, 21.808], [9.99, 0.337, 18.228], [9.942, 7.149, 19.331], [10.006, 8.483, 23.771], [3.002, 8.485, 23.764], [8.252, 1.94, 23.386], [3.0, 3.237, 23.757], [5.074, 9.224, 17.926], [6.238, 7.344, 17.084], [10.001, 3.236, 23.762], [4.751, 0.466, 21.998], [8.781, 4.609, 17.858], [1.094, 9.564, 18.005], [6.475, 9.456, 20.223], [4.655, 6.692, 18.23], [4.714, 8.345, 19.684], [2.911, 5.781, 18.588], [4.753, 5.719, 21.993], [6.278, 5.454, 16.424], [6.499, 3.236, 23.752], [10.033, 4.224, 20.207], [3.0, 9.853, 22.29], [5.496, 3.772, 17.754], [3.006, 6.042, 23.81], [7.009, 7.148, 18.912], [8.254, 0.463, 22.002], [8.4, 9.506, 18.106], [2.508, 4.115, 14.424], [0.31, 9.185, 14.486], [3.001, 0.796, 23.813], [2.902, 7.17, 20.028], [1.249, 0.464, 22.003], [4.749, 3.193, 21.798], [6.501, 9.854, 22.29], [6.386, 4.073, 19.549], [6.503, 6.043, 23.809], [8.586, 1.68, 18.921], [8.257, 3.187, 21.8], [8.254, 5.716, 21.998], [9.112, 9.03, 15.507], [1.245, 3.288, 19.753], [4.75, 1.942, 23.382], [4.755, 7.189, 23.388], [10.002, 6.041, 23.814], [10.003, 4.602, 22.286], [1.512, 6.98, 17.819], [1.253, 7.188, 23.392], [9.392, 2.759, 13.566], [6.504, 8.485, 23.762], [10.072, 9.669, 20.156], [4.753, 8.441, 21.806], [6.499, 0.796, 23.81], [1.206, 8.327, 19.571], [3.791, 1.883, 14.483], [6.688, 0.529, 17.61], [2.559, 10.043, 13.271], [4.999, 7.77, 15.347], [4.689, 1.985, 17.996], [8.327, 8.171, 13.726], [4.365, 5.639, 14.73], [0.649, 4.306, 13.121], [9.501, 0.355, 16.31], [9.024, 7.256, 16.456], [8.358, 6.16, 11.371], [4.749, 0.002, 15.409], [3.946, 10.165, 11.507], [1.18, 4.493, 18.107], [8.115, 4.098, 15.403], [0.058, 6.137, 12.023], [1.108, 1.627, 18.785], [3.127, 0.31, 17.757]]}, "structure_after_r2SCAN": {"cell_angstrom": [10.5, 10.5, 29.0], "elements": "O O O Si O O Si O O Si Si Si O O Si Si O Si O Si O Si Si Si O O Si O Si O O O Si Si O O Si O O Si O O Si O O O O O O O O O O Si O Si Si O O Si O O O O O O O O Si O O O O O O O Hf Hf Hf Hf Hf Hf O Hf O Hf O O O O Hf O Hf O O O Hf O O Hf O O O O O O Hf Hf O O O O Hf Hf O O O O O O O O O O Hf O O O O O Hf Hf Hf Hf O Hf O Hf O O O O O Hf La Ca O O O O Ca Ca O O Ca O La O La O O La", "tags": "100100001000001110111101111100100010100001000010111100110001100001110101211222212111111212221122221122111111212121212111212221212211222212121221111111111111111111", "positions_angstrom": [[8.259, 0.112, 13.131], [1.394, 6.51, 7.441], [8.62, 4.161, 5.184], [0.732, 7.239, 11.113], [8.257, 10.079, 8.723], [5.277, 7.773, 5.655], [3.845, 8.242, 6.223], [9.301, 0.424, 6.622], [5.568, 8.715, 9.739], [4.896, 7.31, 8.934], [1.675, 0.043, 8.809], [8.517, 4.153, 8.312], [9.757, 8.275, 7.355], [2.667, 0.768, 7.772], [7.082, 9.5, 9.859], [6.188, 3.771, 12.702], [5.115, 4.075, 11.51], [6.628, 7.547, 6.509], [4.488, 6.171, 9.93], [9.329, 1.293, 12.647], [4.019, 2.245, 9.89], [7.635, 9.157, 12.749], [4.367, 3.67, 6.226], [5.602, 9.044, 14.825], [7.78, 8.698, 11.134], [8.826, 1.6, 11.08], [7.25, 1.8, 10.782], [0.594, 8.671, 11.841], [2.022, 5.938, 6.058], [6.277, 7.185, 8.076], [6.514, 0.324, 10.605], [3.202, 4.806, 6.092], [3.911, 0.792, 6.762], [8.727, 9.536, 7.273], [6.572, 2.539, 9.507], [3.847, 7.892, 7.827], [0.976, 9.661, 13.095], [3.892, 2.138, 5.804], [4.679, 3.568, 7.816], [0.535, 7.675, 8.162], [0.061, 2.708, 6.352], [6.656, 2.278, 12.209], [7.195, 4.681, 5.854], [7.486, 8.92, 6.442], [1.434, 8.998, 8.405], [0.747, 5.16, 5.342], [6.023, 9.222, 13.196], [3.81, 9.864, 5.981], [-0.017, 7.242, 9.642], [2.114, 1.712, 15.968], [6.992, 8.996, 15.719], [3.448, 2.036, 12.257], [7.202, 4.192, 7.392], [10.064, 4.243, 6.003], [5.467, 3.545, 14.131], [3.437, 5.962, 11.221], [5.148, 2.332, 8.744], [7.341, 6.294, 5.793], [0.371, 0.977, 8.608], [3.78, 3.188, 11.202], [2.259, 0.03, 10.276], [2.702, 7.331, 5.469], [9.688, 4.899, 7.455], [8.979, 2.593, 8.428], [5.714, 4.137, 5.376], [2.718, 4.433, 11.079], [4.02, 6.332, 12.622], [8.307, 4.813, 9.73], [9.943, 1.676, 7.477], [2.306, 7.042, 10.772], [5.21, 1.019, 7.758], [0.287, 0.601, 12.681], [9.963, 0.533, 23.675], [3.061, 9.431, 19.826], [6.894, 2.596, 16.661], [1.214, 2.926, 21.659], [2.966, 4.343, 22.14], [1.213, 1.681, 23.246], [8.219, 6.925, 23.25], [10.114, 5.829, 17.465], [6.466, 4.344, 22.139], [8.251, 3.263, 19.325], [2.898, 4.107, 19.925], [8.228, 8.196, 19.572], [3.568, 4.33, 16.837], [1.722, 3.607, 16.092], [0.002, 4.582, 15.58], [8.225, 8.175, 21.667], [7.364, 4.824, 12.922], [1.215, 5.454, 21.859], [9.966, 9.589, 22.153], [1.217, 8.175, 21.666], [9.964, 0.125, 18.114], [9.911, 6.926, 19.212], [9.969, 8.222, 23.629], [2.965, 8.224, 23.623], [8.215, 1.678, 23.245], [2.963, 2.976, 23.615], [5.062, 9.028, 17.794], [6.212, 7.162, 16.969], [9.964, 2.974, 23.62], [4.714, 0.205, 21.856], [8.767, 4.372, 17.736], [1.042, 9.328, 17.852], [6.444, 9.206, 20.08], [4.618, 6.514, 18.113], [4.665, 8.139, 19.546], [2.89, 5.564, 18.475], [4.717, 5.458, 21.852], [6.228, 5.276, 16.315], [6.462, 2.975, 23.61], [10.002, 3.976, 20.067], [2.963, 9.592, 22.149], [5.481, 3.575, 17.583], [2.97, 5.781, 23.668], [7.02, 6.898, 18.755], [8.217, 0.202, 21.86], [8.39, 9.256, 17.932], [2.487, 3.983, 14.33], [0.34, 9.031, 14.435], [2.964, 0.535, 23.671], [2.858, 6.938, 19.914], [1.212, 0.203, 21.862], [4.712, 2.931, 21.656], [6.464, 9.592, 22.148], [6.353, 3.826, 19.39], [6.466, 5.781, 23.667], [8.532, 1.444, 18.792], [8.22, 2.926, 21.658], [8.217, 5.454, 21.856], [9.128, 8.836, 15.439], [1.216, 3.058, 19.619], [4.713, 1.681, 23.24], [4.718, 6.928, 23.246], [9.965, 5.779, 23.672], [9.966, 4.341, 22.144], [1.486, 6.754, 17.699], [1.216, 6.926, 23.251], [9.391, 2.653, 13.498], [6.468, 8.223, 23.62], [10.031, 9.442, 20.01], [4.716, 8.18, 21.664], [6.462, 0.535, 23.669], [1.171, 8.097, 19.432], [3.86, 1.791, 14.477], [6.683, 0.338, 17.414], [2.574, 9.934, 13.223], [4.971, 7.62, 15.229], [4.623, 1.793, 17.714], [8.378, 8.05, 13.603], [4.29, 5.521, 14.651], [0.637, 4.217, 13.05], [9.465, 0.187, 16.202], [9.023, 7.019, 16.312], [8.354, 6.147, 11.377], [4.795, -0.151, 15.29], [3.961, 10.153, 11.474], [1.151, 4.278, 17.989], [8.111, 3.966, 15.29], [0.062, 6.056, 11.965], [1.083, 1.399, 18.651], [3.085, 0.073, 17.596]]}, "run_times": ["melt and quench of 2 cells with the learned potential PET-MAD, 64 runs (162 atoms): 2,109 to 5,651 s each on 4 vCPUs (AMD EPYC, Intel Xeon).", "r²SCAN relaxation, 128 runs (162 atoms): 99 to 1,797 s each on 16 vCPUs (AMD EPYC, Intel Xeon).", "HSE06 single point, 4 runs (162 atoms): 420 to 709 s each on 16 vCPUs (AMD EPYC)."]}